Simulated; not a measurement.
{"formula": "NaSb", "space_group": "P2_1/c", "property": "relaxed structure and ground state", "method": {"name": "BEEF-vdW", "program": "VASP 6.6.1", "in_general": "The crystal is relaxed with density functional theory in VASP, a plane-wave PAW code, using BEEF-vdW, a nonlocal van der Waals functional that was trained on molecules, solids and surfaces, with spin. DFT starts from a learned potential's guess (PET-MAD or PET-OMat) where that lies near the starting structure, and from the starting structure too where the guess goes far. A few collinear magnetic orders are tried wherever a moment survives, and the relaxation keeps the starting symmetry unless such an order lowers it. All this is at 0 K, for perfectly ordered crystals, without zero-point energy, spin–orbit coupling or a Hubbard U. VASP gives the energies, forces and stresses, and our own optimiser moves the atoms and the cell, with the stress corrected for the finite cutoff."}, "values": {"volume_Å3_per_atom": 30.92, "density_g_per_cm3": 3.89, "formation_energy_eV_per_atom": -0.346, "band_gap_eV": 0.4, "least_direct_gap_eV": 0.61, "magnetic_order": "none"}, "structure": {"cell": {"a": 6.871, "b": 6.408, "c": 12.633, "beta": 117.22}, "sites": [["Na", "4e", 0.2297, 0.0972, 0.3269], ["Na", "4e", 0.2327, 0.664, 0.5429], ["Sb", "4e", 0.2913, 0.1636, 0.6038], ["Sb", "4e", 0.3051, 0.5937, 0.2976]], "relaxed_in": "BEEF-vdW", "starting_structure": "a measured one from the Crystallography Open Database", "before_relaxation": {"space_group": "P2_1/c", "cell": {"a": 6.8, "b": 6.34, "c": 12.48, "beta": 117.6}, "sites": [["Na", "4e", 0.2108, 0.1108, 0.3251], ["Na", "4e", 0.2179, 0.6725, 0.5409], ["Sb", "4e", 0.2932, 0.1599, 0.6051], ["Sb", "4e", 0.3076, 0.6006, 0.2954]]}}, "measured": ["Measured at an unlisted temperature: a = 6.800 Å, b = 6.340 Å, c = 12.480 Å and β = 117.60° (Wyckoff, Crystal Structures, volume 1, 1963; COD 9008950). The relaxed volume is 3.7% larger. In the measured cell, the relaxed fractional coordinates put every atom within 0.15 Å of its measured place."], "notes_on_the_results": {"notes": ["Relaxed NaSb: space group P2_1/c, 16 atoms in the primitive cell, 30.92 Å³ per atom, 3.89 g/cm³", "Neighbours: Na1 has 6 Sb at 3.27 to 3.43 Å and 3 Na (1 at 3.62, 1 at 3.89 and 1 at 3.97 Å). Na2 has 6 Sb at 3.27 to 3.40 Å and 4 Na at 3.56 to 3.97 Å. Sb1 has 2 Sb at 2.92 Å (106° apart) and 6 Na at 3.27 to 3.43 Å. Sb2 has 2 Sb at 2.92 Å (109° apart) and 6 Na at 3.27 to 3.40 Å.", "DFT ends in this structure both from the starting structure and from a learned potential's guess.", "Formation energy: −0.346 eV per atom, from bcc Na (space group Im-3m) and rhombohedral Sb (space group R-3m).", "Magnetism: no moments survive from a start with parallel spins.", "Band gap (BEEF-vdW): 0.40 eV, indirect, from a point near k = (0.5, 0.4, 0) to a point near k = (0.28, 0, −0.06). The least direct gap is 0.61 eV, at a point near k = (0.26, 0.01, 0.04). Here k is in the reciprocal axes of the conventional cell."]}, "run_times": {"this_calculation": ["VASP, BEEF-vdW single point, 3 runs (16 atoms): from 66 s (12 k-points, spin-polarised, light settings) to 2.6 min (48 k-points) on 32 vCPUs (AMD EPYC), summing to 5.2 min.", "The learned potential PET-OMat, finite-difference Hessian to precondition DFT's relaxation, 2 runs (16 atoms): 11 to 12 s each on 4 vCPUs (AMD EPYC).", "VASP, BEEF-vdW relaxation, 2 runs (16 atoms): 9.6 min (12 k-points, 9 steps) and 10 min (24 k-points, 8 steps) on 32 vCPUs (AMD EPYC).", "VASP, BEEF-vdW single point with band energies (16 atoms, 48 k-points, bands at 213 k-points): 21 min on 32 vCPUs (AMD EPYC).", "Together these used 25 vCPU-hours."]}}